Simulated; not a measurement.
{"guest": "C", "face": "Ru(0001)", "about": "C in place of Ru, from the face inwards. That bears on whether it gathers at the face of a growing film of Ru, or is buried in it. The face was cut from the crystal with a = 2.71, c = 4.28 Å.", "method": "Plane-wave PAW DFT in VASP 6.6.1, with its usual datasets at 450 eV. rev-vdW-DF2 made the structures, from the proposals of the learned potential PET-MAD. RPBE, BEEF-vdW and r²SCAN+rVV10 are single points on those, with all lengths scaled to each one's own lattice. The face is an ideal one, in a small cell with no other defect, and energies are electronic unless they say otherwise. The slab is Ru54, 10.6 Å thick with its lowest 18 atoms held, in a cell of 0.57 nm² by 24.2 Å. Its k-mesh is 3×3 for structures and 4×4 shifted for energies, which are extrapolated from a Gaussian smearing of 0.2 eV, and have a dipole correction. The slab's runs have no spin, and each state was tested for a magnet from one start in rev-vdW-DF2. Against rev-vdW-DF2's, lengths are +0.9% in RPBE, +0.8% in BEEF-vdW, -0.3% in r²SCAN+rVV10. The guest is counted from CH4 less 2 H2, in the gas, and the atom that it replaces from solid Ru.", "search": "One Ru atom was replaced in each of 3 of its planes. At each site, PET-MAD relaxed 32 starts up to 1.5 Å off the site, and DFT the lowest one or two that stayed within 2.4 Å of it and left the other atoms on theirs. Any structure in which whole planes of the film had slid was set aside, even if lower, since these values are for the unfaulted film. The guest may be lower between the atoms, on top of the face, or where a neighbour has filled the site, none of which is sought here, and nor is any barrier.", "known_errors": ["Our check against measurements, mostly quoted ones, had only lone atoms in pure metals, with no halogen and only two on a lattice site. It added the interstitials' zero-point energies. For the deepest H's energy against the enthalpy of solution in the bulk, in 14 cases (H), rev-vdW-DF2 was off by a mean 0.11 eV (24% of their mean size), and by 21% in the changes between them, which met our mark. The first figure is 42% in RPBE, 52% in BEEF-vdW and 23% in r²SCAN+rVV10. For the face's state against the deepest, beside the enthalpy of segregation, in 15 cases (C, S, Si and H), rev-vdW-DF2 was off by a mean 0.29 eV (23% of their mean size), and by 56% in the changes between them, which missed our mark. The first figure is 25% in RPBE, 25% in BEEF-vdW and 30% in r²SCAN+rVV10. Those on a lattice site were off by 0.70 eV (50%) and 0.75 eV (79%), against measurements that we had marked beforehand as weak.", "In random samples, the differences between a case's states and tops moved by a mean 0.01 eV (1% of their mean size) and at most 0.10 eV, in 174 cases, with two more k-points each way in rev-vdW-DF2. Lone atoms' formation energies then moved by a mean 0.01 eV (1% of their mean size) and at most 0.14 eV, in 171 cases. The Bader charges' grid wasn't tested.", "Our DFT code, a second code with its own datasets, differed on the energies between states and tops by a mean 0.02 eV (1% of their mean size) and at most 0.14 eV, in 122 cases, and in r²SCAN+rVV10 by a mean 0.02 eV (1% of their mean size) and at most 0.15 eV, in 122 cases. It didn't repeat the formation energies.", "On lattice sites, a larger slab moved those differences in rev-vdW-DF2 by a mean 0.11 eV (13% of their mean size) and at most 0.53 eV, in 18 cases, and the formation energies by a mean 0.09 eV (5% of their mean size) and at most 0.59 eV, in 20 cases.", "Between the atoms, a larger slab moved those differences in rev-vdW-DF2 by a mean 0.08 eV (4% of their mean size) and at most 0.37 eV, in 9 cases, and the formation energies by a mean 0.05 eV (4% of their mean size) and at most 0.20 eV, in 9 cases.", "With three times the starts, on the same potential, 1 of 119 states and 1 of 15 tops were new or over 0.05 eV lower."], "sites": [{"site_under_the_outermost_atoms_Å": 0.0, "the_guest_lies": "beside or over the vacancy, rather than in it", "formation_energy_eV": {"rev-vdW-DF2": 3.06, "RPBE": 3.34, "BEEF-vdW": 3.09, "r²SCAN+rVV10": 3.3, "range": "0.28 eV, 9% of their mean size", "signs": "agree"}, "energy_over_that_at_4.2_Å_eV": {"rev-vdW-DF2": -1.46, "RPBE": -1.3, "BEEF-vdW": -1.43, "r²SCAN+rVV10": -1.47, "range": "0.17 eV, 12% of their mean size", "signs": "agree"}, "in_rev-vdW-DF2": {"move_off_the_site_Å": 1.33, "height_over_the_clean_face's_outermost_atoms_Å": -0.53, "nearest_neighbours_Å": {"Ru": [1.99, 1.99, 2.07, 2.07]}, "bader_charge_e": -0.67, "largest_move_of_a_film_atom_Å": 0.15, "it_and_its_neighbours_Å": "C 0.00 0.00 -0.53; Ru 1.46 1.20 0.07; Ru -1.46 1.20 0.07; Ru 1.33 -0.45 -2.04; Ru -1.33 -0.45 -2.04"}}, {"site_under_the_outermost_atoms_Å": 2.1, "the_guest_lies": "beside or over the vacancy, rather than in it", "formation_energy_eV": {"rev-vdW-DF2": 4.1, "RPBE": 4.22, "BEEF-vdW": 4.08, "r²SCAN+rVV10": 4.3, "range": "0.22 eV, 5% of their mean size", "signs": "agree"}, "energy_over_that_at_4.2_Å_eV": {"rev-vdW-DF2": -0.42, "RPBE": -0.42, "BEEF-vdW": -0.43, "r²SCAN+rVV10": -0.46, "range": "0.04 eV, 9% of their mean size", "signs": "agree"}, "in_rev-vdW-DF2": {"move_off_the_site_Å": 1.76, "height_over_the_clean_face's_outermost_atoms_Å": -0.97, "nearest_neighbours_Å": {"Ru": [1.93, 1.93, 2.04, 2.04, 2.08]}, "bader_charge_e": -0.65, "largest_move_of_a_film_atom_Å": 0.16, "it_and_its_neighbours_Å": "C 0.00 0.00 -0.97; Ru 1.32 0.91 0.11; Ru -0.13 -1.60 0.11; Ru -1.55 -0.72 -2.09; Ru -0.15 1.70 -2.09; Ru -1.56 0.90 0.07"}}, {"site_under_the_outermost_atoms_Å": 4.2, "the_guest_lies": "beside or over the vacancy, rather than in it", "formation_energy_eV": {"rev-vdW-DF2": 4.52, "RPBE": 4.64, "BEEF-vdW": 4.52, "r²SCAN+rVV10": 4.77, "range": "0.25 eV, 5% of their mean size", "signs": "agree"}, "in_rev-vdW-DF2": {"move_off_the_site_Å": 1.61, "height_over_the_clean_face's_outermost_atoms_Å": -5.04, "nearest_neighbours_Å": {"Ru": [1.98, 1.98, 2.0, 2.0, 2.21]}, "bader_charge_e": -0.67, "largest_move_of_a_film_atom_Å": 0.11, "it_and_its_neighbours_Å": "C 0.00 0.00 -5.04; Ru -1.43 1.03 -4.15; Ru 1.43 1.03 -4.15; Ru 1.38 -0.61 -6.34; Ru -1.38 -0.61 -6.34; Ru 0.00 1.78 -6.34"}}], "doubts": ["Some of these results are doubtful; see the notes after them."], "notes_on_the_results": {"doubts": ["The state at 0.0 Å isn't the lowest that was found. A structure with the guest over 2.4 Å from the site lies 0.30 eV lower, in rev-vdW-DF2 on the structures' mesh, and such structures weren't sought for themselves."]}, "run_times": ["rev-vdW-DF2 single points on a crystal at several volumes in VASP (2 atoms): 370 s on 16 vCPUs (AMD EPYC).", "RPBE single points on a crystal at several volumes in VASP (2 atoms): 45 s on 16 vCPUs (AMD EPYC).", "BEEF-vdW single points on a crystal at several volumes in VASP (2 atoms): 384 s on 16 vCPUs (AMD EPYC).", "r²SCAN+rVV10 single points on a crystal at several volumes in VASP (2 atoms): 132 s on 16 vCPUs (AMD EPYC).", "a search with the learned potential PET-MAD, 4 runs (54 atoms): 43 to 58 s each on 16 vCPUs (AMD EPYC).", "rev-vdW-DF2 relaxation of a slab in VASP, with the learned potential PET-MAD choosing the steps, 8 runs (54 atoms): 781 to 1,577 s each on 16 vCPUs (AMD EPYC, Intel Xeon).", "rev-vdW-DF2 single point on a slab in VASP, with Bader's charges by critic2, 4 runs (54 atoms): 558 to 988 s each on 16 vCPUs (AMD EPYC, Intel Xeon).", "RPBE, BEEF-vdW and r²SCAN+rVV10 single points on a slab in VASP, 4 runs (54 atoms): 2,827 to 3,698 s each on 16 vCPUs (AMD EPYC, Intel Xeon).", "rev-vdW-DF2 test for spin in VASP, 4 runs (54 atoms): 1,773 to 2,623 s each on 16 vCPUs (AMD EPYC).", "rev-vdW-DF2 relaxation of a molecule, and its single points in four functionals, in VASP, 2 runs (2 to 5 atoms): 132 to 153 s each on 16 vCPUs (AMD EPYC)."]}